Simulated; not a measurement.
{"formula": "K2Cu2NpSe4", "space_group": "C2/m", "property": "altermagnetism and spin splitting", "method": {"name": "r²SCAN+rVV10", "program": "dft", "known_error": "Its classing of a given order agreed with a second analysis for all 137 antiferromagnets in our tests, so it is as sure as the calculated order and structure."}, "notes": ["These values belong to the calculated collinear order, which may well not be the real one, and another order would have others.", "The values leave out spin–orbit coupling.", "The remaining notes are on the crystal's structure and ground state.", "A partly filled 5f shell has several states in r²SCAN, and a calculation can end in one that is up to 0.1 eV per atom above the lowest, with another gap and another ranking of the magnetic orders.", "The moments on neptunium are the spins alone, without the orbital moment, which opposes the spin and is usually as large or larger. The real moments on neptunium, and their order, may be quite different, or they may vanish.", "r²SCAN puts the filled 5f levels of neptunium too high and the empty ones too low, so the real gap may be much wider than r²SCAN's.", "r²SCAN+rVV10 can choose the wrong magnetic order, or give one to a crystal that really has none."], "caution": "The crystal's structure or ground state is in some doubt; see the notes after the results.", "values": {"is_altermagnet": false, "largest_spin_moment_within_a_sphere_μB": 3.12}, "structure": {"cell": {"a": 14.753, "b": 4.066, "c": 7.793, "beta": 109.86}, "sites": [["K", "4i", 0.1354, 0, 0.5627], ["Cu", "4i", 0.3174, 0, 0.0113], ["Np", "2a", 0, 0, 0], ["Se", "4i", 0.2011, 0, 0.1812], ["Se", "4i", 0.4788, 0, 0.2396]], "relaxed_in": "r²SCAN+rVV10", "starting_structure": "a calculated one from the Alexandria database"}, "ground_state": {"method": "r²SCAN+rVV10", "program": "dft", "energy_above_hull_meV_per_atom": 0, "magnetic_order": "antiferromagnetic", "kind_of_order_is_decided_in_this_method": false}, "notes_on_the_results": {"notes": ["In the calculated order, spins are parallel out to 4.07 Å, and opposed in all of the Np–Np pairs at 7.65 Å and in none at 7.79 Å. The real crystal's pattern can be another.", "It isn't an altermagnet, since a translation takes one spin's atoms to the other's, which makes the two spins' bands the same at every k-point. None of the orders that were searched is one.", "The remaining notes are on the crystal's structure and ground state.", "The magnetic order is undecided, since the lowest states are too close to rank with confidence.", "The gap depends on the order: in r²SCAN+rVV10 and on the same k-points, another state, with a net moment of 3.0 μB per formula unit, has a gap that is 0.10 eV narrower."]}}